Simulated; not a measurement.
{"formula": "RbYO2", "space_group": "R-3m", "property": "point defect", "of": {"defect": "interstitial Y"}, "method": {"name": "r²SCAN supercell at one k-point, searched from several starting structures in PBEsol, relaxed in VASP, given its energies by single points in our DFT code, corrected for its size, and set against HSE06's band edges", "program": "VASP 6.6.1 for the supercells' structures, with our DFT code for their energies, our DFT code for the band edges and the permittivity, and pydefect 0.10.1 for the correction", "known_error": "This sort of defect wasn't checked systematically, but donors' levels deeper than 0.1 eV were 0.4 eV from measured ones on average, and anion vacancies' 0.6 eV; formation energies were 0.5 eV off for Schottky and Frenkel pairs, nearly all in halides, and a like calculation of neutral oxygen vacancies was 0.8 eV off. All those tests but the oxygen vacancies' had VASP's energies for the supercells, and not our DFT code's. The cells weren't relaxed again in our DFT code, which would usually change the energies only slightly. A capture's relaxation and emission peak are more sensitive to that."}, "notes": ["The remaining notes are on the crystal's structure and ground state.", "The gap in r²SCAN is typically 20 to 30% too narrow, by our tests."], "caution": "Some of these results are doubtful; see the notes after them.", "values": {"host_band_gap_eV": 5.16, "stable_charges": [3, 1], "further_charges_may_be_stable": true, "transition_levels": [{"charges": "+3/+1", "above_valence_band_eV": 3.89, "below_conduction_band_eV": 1.27}], "formation_energy_with_fermi_level_at_valence_band_top_eV": {"+3": -3.53, "+2": 0.52, "+1": 4.25}, "formation_energy_with_fermi_level_in_mid_gap_eV": 4.22, "growth_for_these_energies": {"favours_the_defect": "most", "chemical_potentials_from_elements_at_0_K_eV": {"Y": -3.25}, "in_equilibrium_with": ["elemental Rb", "solid Y₂O₃ from the Materials Project"]}, "opposite_growth": {"chemical_potentials_from_elements_at_0_K_eV": {"Y": -8.47}, "in_equilibrium_with": ["O₂ gas at 1000 K and 1 bar", "solid Rb₂O₂ from the Materials Project"], "adds_to_formation_energy_eV": 5.22}, "capture_of_a_carrier": {"charge_before": 1, "captures": "hole", "zero_phonon_line_eV": 3.74, "relaxation_energy_eV": 0.66, "mean_phonon_energy_meV": null, "huang_rhys_factor": null, "classical_barrier_to_nonradiative_capture_eV": null, "emission_peak_if_radiative_eV": 3.08, "emission_width_at_300_K_eV": null}}, "structure": {"cell": {"a": 3.482, "c": 19.517}, "sites": [["Rb", "3a", 0, 0, 0], ["Y", "3b", 0, 0, 0.5], ["O", "6c", 0, 0, 0.2253]], "relaxed_in": "r²SCAN", "starting_structure": "a calculated one from the Materials Project"}, "ground_state": {"method": "r²SCAN", "program": "our DFT code", "energy_above_hull_meV_per_atom": 0, "magnetic_order": "none"}, "notes_on_the_results": {"notes": ["Charges from +3 to +1 were calculated, in a supercell of 48 atoms whose images lie 9.7 Å apart. There, at one mean-value k-point, away from Γ, VASP relaxed a range of defect structures with PBEsol, and then, with r²SCAN, the best at each charge that the defect held. A relaxation stops, often at its first step in the second functional, once it is predicted to gain under 4 meV more in the first or 8 meV in the second, and that gain is counted. One that runs out of steps may have up to 50 meV left. The size correction (after Kumagai and Oba) uses a static permittivity of 9.9 to 16.1 by axis.", "Aligned by the mean electrostatic potential, HSE06's valence-band top lies 0.74 eV below r²SCAN's, and its conduction-band bottom 0.28 eV above r²SCAN's, whose gap is 4.14 eV with the supercell's settings. Unless it is said below, a deep level stays put while those edges move, so its depth changes by that edge's shift.", "The formation energies and levels are from single points in our DFT code with r²SCAN, at the same k-point, on the structures that VASP relaxed: the perfect cell's and the defect's at charges of +3, +2 and +1. The elements' energies are our DFT code's too, as the chemical potentials are. The structures, the spins, the orbitals that decide which states count, the band masses and the relaxation that follows a capture are VASP's. So are r²SCAN's own gap and band edges above, and the energy by which the perfect crystal traps a carrier, which therefore compares only roughly with the energies here. The further structures were compared by VASP's energies too.", "The level (+3/+1) takes more than one electron at once (negative U), and there the charge +2 lies 0.15 eV higher. It isn't known whether the defect can turn negative.", "At a charge of +3, it has 4 O at 2.14 to 2.28 Å. At a charge of +1, it has 3 O at 2.14 Å, and one Y atom has moved 1.4 Å away from it.", "From its element at 0 K, whatever else that would form, it costs 3.25 eV less.", "At a charge of +1 the defect can capture a hole from the valence-band top, which frees 3.74 eV. The atoms then move, and give 0.66 eV to phonons, so the emission peaks at 3.08 eV. Of that relaxation, 0.44 eV is the correction for the cell's size, mostly for the ions' polarisation beyond it. The motion and its forces are only those within the cell. By the forces that set off that motion, the phonons' mean energy is 53 meV, and so the Huang–Rhys factor is 12. That makes the band 0.44 eV wide at half its height in the cold, and 0.50 eV at 300 K. The two states' parabolas cross 3.6 eV up, which is the classical barrier to capture without light. The atoms can also come to rest in another structure, as the check of that charge shows, and the energy that they give to phonons includes the further fall from there. Any error in HSE06's gap passes into these energies. This capture is at the level (+2/+1), 3.74 eV above the valence-band top and 1.42 eV below the conduction-band bottom. That isn't among the levels above, since the state at a charge of +2 misses being stable by 0.15 eV where it comes nearest. In that state, with one unpaired electron and 41% of the atoms' spin on one Y, it has 4 O at 2.19 to 2.44 Å, and 3 Rb atoms have moved 0.6 to 0.7 Å away from it. One pair of parabolas doesn't describe a move with two such ends, so the phonons' energy, the Huang–Rhys factor, the width and the barrier can't be trusted. The hole is taken from its band's edge, though by this method it first traps itself in this crystal, by 0.51 eV, which would lower the zero-phonon line by as much. In our tests in GaN, this method's emission peaks were 0.15 to 0.9 eV too low.", "Its structures include those of a second search, for the crystal's doping limits, which chooses its own starting structures and charges. As a check on the capture, its final charge was relaxed in r²SCAN from the initial charge's structure. It ended in another structure, 0.07 eV above the state that is counted, or 0.14 eV above it with the size correction.", "These further numbers aren't settled. With a calculated band mass of 0.59 free-electron masses, a hydrogen-like model would bind the electron at a charge of 0 by roughly 0.043 eV.", "No charge more negative than +1 was calculated. The defect may rearrange again to take more carriers, so which of those are stable isn't known.", "These numbers aren't settled, and are only for information. With the Fermi level at the valence-band top, the formation energy came out at 9.37 eV or less at a charge of 0. A bound isn't a run's energy, but that of the next charge with a weakly bound carrier added.", "O₂ is taken as no richer than at 1000 K and 1 bar, and all else is at 0 K. With the Fermi level less than 1.18 eV above the valence-band top its energy is below zero, so it would form until it had pushed the Fermi level back.", "The size correction reaches 1.9 eV, so the energy at a charge of +3 is less sure. Each charge's spin was chosen at a k-point that splits degenerate levels, and in PBEsol unless another came close there, so a higher one may be the true one. Only its likeliest places were calculated, so a lower one may have been missed. Only the nearest neighbours are listed, so longer bonds may be left out. Where Y has a partly filled d shell, its levels are less sure, since r²SCAN misplaces such a shell. HSE06 often makes so wide a gap too narrow, by a few tenths of an eV or, in the widest, by over 2 eV, so levels may lie further from one edge or both than is given, and one just inside the true gap may be missed. The edges' error also passes into the formation energies of charged states, and of those with a shallow or localised carrier.", "Another form of this crystal is 2 meV per atom lower, so this one may be unstable to a distortion that this supercell can't hold."]}, "run_times": {"this_property": ["Our DFT code, r²SCAN single point (4 atoms, 196 k-points): 5 s on 4 vCPUs (AMD EPYC).", "Our DFT code, HSE06 single point with band energies (4 atoms, 81 k-points, bands at 2 k-points): 13 s on 16 vCPUs (AMD EPYC).", "Our DFT code, r²SCAN single point with band energies (4 atoms, 432 k-points, bands at 4 k-points): 6 s on 4 vCPUs (AMD EPYC).", "Our DFT code, r²SCAN DFPT Γ-point phonons, permittivity and Born charges with their ground state (4 atoms, 196 k-points, further k-points of its own for the field's response): 11 s on 4 vCPUs (AMD EPYC 9R45).", "pydefect, finite-size charge corrections, 16 runs: 2 to 3 s each on 4 vCPUs, summing to 33 s.", "Our DFT code, r²SCAN single point, 4 runs (1 k-point): from 11 s (48 atoms) to 30 s (49 atoms, charged cell) on 4 vCPUs (Intel Xeon), summing to 92 s.", "Its runs, timed or not, include those on the perfect crystal, and any on an element, but not those behind its hull of competing phases."]}}